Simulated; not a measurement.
{"formula": "Bi2OSe2", "space_group": "P4/nmm", "property": "one free layer's structure and bands, and the energy to peel it off the crystal", "method": {"name": "r²SCAN+rVV10, with HSE06 for the gap that is marked so", "program": "dft", "known_error": "In our tests its exfoliation energies lay within the wide scatter of measurements for three crystals and 35% under the one measurement for a fourth, the gaps of 11 monolayers were on average a fifth narrower than tunnelling spectra give on a substrate (which itself narrows them), and the ionisation energies of three dichalcogenides were within 0.15 eV of the usual values on a substrate, so that with the narrow gaps their affinities came out 0.4 to 0.6 eV too large, while wide-gap BN's ionisation energy was 1.5 eV too small. Those tests were all without HSE06."}, "notes": ["The layer's other figures leave out spin–orbit coupling.", "The layer was relaxed with about 14 Å of vacuum between its images, keeping its symmetry, and wasn't tested for distortions or unstable vibrations. Its cell is converged to about 0.3% by its stress, with any steps made between relaxations in fixed cells.", "The space group and the ground state are the bulk crystal's, as are the sizes of the errors in the later notes, though their warnings about the method hold for the layer too.", "The remaining notes are on the crystal's structure and ground state.", "The ground state's two gaps alone don't show whether spin–orbit coupling has inverted the bands.", "Without spin–orbit coupling, the gap in r²SCAN+rVV10 of a compound of Pb, Bi or Po can be far wider than the real one, as it is in PbTe and Bi₂Te₃.", "With spin–orbit coupling a gap in r²SCAN+rVV10 is usually too narrow, unless the bands are inverted, so it needn't be nearer the real one than the gap without."], "caution": "Some of these results are doubtful; see the notes after them.", "structure": {"free_layer": {"layer_group_in_its_standard_setting": "p4/nmm", "cell": {"a": 4.021, "b": 4.021, "gamma": 90.0}, "columns": ["element", "x", "y", "height_Å"], "atoms": [["Bi", 0.0, 0.0, -5.314], ["Bi", 0.5, 0.5, -1.228], ["Bi", 0.0, 0.0, 1.228], ["Bi", 0.5, 0.5, 5.314], ["O", 0.0, 0.5, 0.0], ["O", 0.5, 0.0, 0.0], ["Se", 0.5, 0.5, -5.912], ["Se", 0.0, 0.0, -2.69], ["Se", 0.5, 0.5, 2.69], ["Se", 0.0, 0.0, 5.912]], "relaxed_in": "r²SCAN+rVV10"}, "bulk_crystal": {"origin_choice": 2, "cell": {"a": 4.04, "c": 14.621}, "sites": [["Bi", "2c", 0.25, 0.25, 0.0835], ["Bi", "2c", 0.25, 0.25, 0.6365], ["O", "2a", 0.75, 0.25, 0], ["Se", "2c", 0.25, 0.25, 0.3999], ["Se", "2c", 0.25, 0.25, 0.8168]], "relaxed_in": "r²SCAN+rVV10", "starting_structure": "a calculated one from the Materials Project"}}, "values": {"exfoliation_energy_meV_per_Å2": 33.8, "exfoliation_energy_meV_per_atom": 55, "layer_band_gap_eV": 1.09, "layer_gap_is_direct": null, "layer_least_direct_gap_eV": 1.12, "layer_least_direct_gap_at": "X", "layer_band_gap_hse06_eV": 1.25, "layer_band_gap_with_spin_orbit_eV": 0.39, "layer_ionisation_energy_eV": 5.24, "layer_electron_affinity_eV": 4.14, "layer_magnetic_order": "none", "layer_thickness_between_outermost_nuclei_Å": 11.82, "layer_strain_when_freed_percent": -0.5, "layer_spacing_in_the_crystal_Å": 14.62, "shortest_contact_between_layers_Å": 3.46}, "ground_state": {"method": "r²SCAN+rVV10", "program": "dft", "energy_above_hull_meV_per_atom": 32, "magnetic_order": "none"}, "notes_on_the_results": {"notes": ["The layer's gap comes out indirect, with its valence top at X and its conduction bottom at Γ, but by under 0.1 eV, too little for the method to settle.", "In HSE06, by the DFT code, at the same positions and without spin–orbit coupling, the layer's gap is 1.25 eV, direct or nearly so. The crystal's gap in HSE06 is 1.10 eV.", "In the DFT code's r²SCAN+rVV10, the layer's gap is 0.39 eV with spin–orbit coupling and 1.10 eV without. The gaps alone don't show whether it has inverted the bands.", "The shortest contact between the crystal's layers is Bi–Se, which may be partly a chemical bond, unlike those in the van der Waals crystals of our tests."]}, "run_times": {"this_property": ["r²SCAN+rVV10 single point, 8 runs (10 atoms): from 13 s (25 k-points, cell with vacuum) to 29 s (192 k-points) on 4 vCPUs (AMD EPYC), summing to 2.8 min.", "r²SCAN+rVV10 single point (10 atoms, 192 k-points): 9 s on 16 vCPUs (AMD EPYC).", "r²SCAN+rVV10 relaxation in a fixed cell, 3 runs (10 atoms, 64 k-points, cell with vacuum): from 14 s (3 steps) to 28 s (5 steps) on 16 vCPUs (AMD EPYC), summing to 65 s.", "r²SCAN+rVV10 single point with band energies, 2 runs (10 atoms, bands at 35 k-points, cell with vacuum): 9 s (36 k-points) and 11 s (32 k-points) on 16 vCPUs (AMD EPYC).", "r²SCAN+rVV10 single point with band energies, 10 runs (10 atoms, cell with vacuum): from 13 s (36 k-points, bands at 14 k-points) to 24 s (32 k-points, bands at 14 k-points) on 4 vCPUs (AMD EPYC), summing to 3.0 min.", "HSE06 single point with band energies, 2 runs (10 atoms, bands at 3 k-points): 61 s (98 k-points) and 3.0 min (50 k-points) on 16 vCPUs (AMD EPYC).", "r²SCAN+rVV10+SOC single point with band energies, 2 runs (10 atoms, 25 k-points, cell with vacuum): 42 s (bands at 9 k-points) and 1.8 min (with a search for the band edges over many further k-points) on 16 vCPUs (AMD EPYC).", "Together these used 2.5 vCPU-hours."]}}